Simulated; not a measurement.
{"material": "amorphous Dy₀.₈Zr₀.₂O₁.₆ on 4H-SiC", "family": "amorphous insulators on GaN and silicon carbide", "design": {"channel": "4H-SiC", "host": "Dy", "guest": "Zr", "share": 0.2, "nitrogen": 0}, "what": "band alignment of amorphous Dy₀.₈Zr₀.₂O₁.₆ on 4H-SiC(0001)", "method": "The line-up is the mean of 4 stacks in r²SCAN, and the insulator's edges are the median of 4 vibrating cells in dielectric-dependent PBE0. All were quenched with the learned potential PET-MAD. The channel's edges are HSE06's, with spin–orbit coupling. The code is our DFT code, but for the channel's lattice and spin–orbit shift and the permittivity, which are VASP's. The interfaces are abrupt, with no interlayer. A stack has a gap if r²SCAN gives it over 0.3 eV at its one k-point. The others are averaged in, and the barriers are unsound if they are the majority. VASP is version 6.6.1, in our patched build r9 for the channel, and its unpatched build for the permittivity. Stacks and cells of the glass are tested by their structures, with limits of our own, and those that fail are left out of the means. A stack fails if no chain of bonds leads through its insulator, if it holds a molecule of N₂, or if it partly crystallised. A cell of the glass fails for either of the last two reasons, and also counts as partly crystallised if neighbouring cations' bond-order vectors q₆ overlap by over 0.5 on average. One with a bond between two anions is also run in r²SCAN on 2×2×2 k-points, and fails unless it has a gap of at least 0.5 eV there. Any that fail several tests are counted under only one. The method's own check against measurements was made without these tests. In 1 of the 4 cells of the glass that count, the conduction edge passes over a different number of empty levels in the snapshot than at rest, so its shift with the vibrations is partly a change of level. The optical permittivity is from r²SCAN in VASP.", "check_against_measurements": {"summary": "Barriers for holes were compared with 18 photoemission values from three groups, mostly of simple oxides on GaN. A change of insulator within one group's values was 0.63 eV off, against 1.03 eV for predicting no change, but among the metal oxides alone it was hardly better than predicting no change. Barriers for electrons failed the same check (1.6 eV off, no better than no change), and oxynitrides, the interface's own dipole and the other properties are unchecked.", "properties": {"barrier for holes": {"bar": "missed, with an error in a change of 0.63 eV, where 0.5 was allowed and predicting no change gives 1.03", "least_change_taken_as_resolved": "0.65 eV"}}, "failed": {"barrier for electrons": "an error in a change of 1.63 eV, against a bar of 0.50 and 1.60 for predicting no change"}}, "known_limit": "Against 12 measured cases on GaN and SiC, ten of this method's conduction edges were within about 0.8 eV, as often high as low. MgO's was about 3 eV too low, and that of an oxide of Al and Ti 1.5 eV too high. So a change in the barrier for electrons between insulators was no better than predicting none. Where our DFT code holds a lanthanide's 4f shell in the core, it uses pslibrary's PAW files with an added f projector. That projector was set by agreement with VASP, so a repeat in VASP isn't wholly independent.", "caveats": ["The learned potential treated Dy as Y. DFT has Dy with its 4f shell in the core, so the edges leave out any 4f levels.", "By our own rule, a cell is partly crystallised if its cations' strongest Bragg peak is over half a perfect crystal's. Glassy ones have 0.15 to 0.4 of it, and some lie between.", "The hybrid's gaps of these glasses can miss those of real films by about 2 eV either way. Silica's is 9.9 eV against a measured 8.9 (Afanas'ev and Stesmans, 2000), and MgO's barriers on GaN are 2.3 eV for holes and 0.1 for electrons, against a measured 1.2 and 2.8 (Supardan and colleagues, 2019)."], "percent_of_stacks_with_a_gap": null, "channel_gap_ev": 3.137, "values": {"electron_barrier_ev": null, "hole_barrier_ev": null, "insulator_gap_ev": 5.864, "density_g_cm3": 7.821, "optical_permittivity": 4.036}, "standard_errors_of_sampling": {"electron_barrier_ev": null, "hole_barrier_ev": null, "insulator_gap_ev": 0.07, "density_g_cm3": 0.031, "optical_permittivity": 0.011}, "tests_of_the_structures": {"stacks": {"calculated": 10, "passed": 4, "partly_crystallised": 6}, "cells_of_the_glass": {"calculated": 6, "passed": 4, "partly_crystallised": 2}}, "definitions": "The barrier for holes is the channel's valence edge less the insulator's, and that for electrons is the insulator's conduction edge less the channel's. By our own rule, the glass's valence edge passes over one filled level for every 20 anions, which in oxides usually puts it 0.2 to 0.7 eV under the highest, and with nitrogen can put it further. Its conduction edge passes over up to as many empty levels that are spread over fewer than ten atoms.", "notes_on_the_results": {"why_null": "Values of percent_of_stacks_with_a_gap, electron_barrier_ev and hole_barrier_ev that aren't known to be sound are left out."}, "run_times": ["r²SCAN and HSE06 on the channel's crystal in our DFT code (8 atoms): 8 s on 16 vCPUs (Intel Xeon).", "melt, quench and vibrations of the glass with PET-MAD, 6 runs (104 atoms): 1,072 to 2,290 s each on 4 vCPUs (AMD EPYC, Intel Xeon).", "r²SCAN relaxation of the glass in our DFT code, 6 runs (104 atoms): 164 to 837 s each on 16 vCPUs (Intel Xeon).", "levels of the glass in our DFT code, once with HSE06 and twice with dielectric-dependent PBE0, 6 runs (104 atoms): 377 to 529 s each on 16 vCPUs (Intel Xeon).", "melt and quench of the insulator on the channel with PET-MAD, 10 runs (271 atoms): 1,021 to 1,527 s each on 16 vCPUs (AMD EPYC, Intel Xeon).", "r²SCAN relaxation of the stack in our DFT code, 10 runs (367 atoms): 317 to 722 s each on 16 vCPUs (Intel Xeon)."]}